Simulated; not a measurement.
{"formula": "C11H11NOS2", "space_group": "P-1", "property": "spin–orbit splittings at the band edges", "method": {"name": "r²SCAN with spin–orbit coupling", "program": "dft", "known_error": "In our tests on 11 semiconductors with no atom heavier than tellurium, r²SCAN's split-off energies were typically 5% under the measured ones (in Carrier and Wei, arXiv:cond-mat/0403409), while its gaps are usually too narrow, and its spin splittings have had only one test against measurement (Sakano et al., arXiv:1205.3005)."}, "notes": ["The bands, and so the gap, were made self-consistent with spin–orbit coupling, with no atom moved.", "The crystal has an inversion, which with time reversal keeps every level twofold, so no band's spins are split.", "Coordinates of k are in the reciprocal axes of the conventional cell.", "The remaining notes are on the crystal's structure and ground state.", "In a crystal of molecules, the gap in r²SCAN+rVV10 was typically 35 to 45% narrower than by G₀W₀ in our tests."], "structure": {"cell": {"a": 6.18, "b": 8.061, "c": 11.102, "alpha": 78.62, "beta": 79.63, "gamma": 76.27}, "sites": [["C", "2i", 0.0003, 0.4729, 0.3248], ["C", "2i", 0.0274, 0.3676, 0.77], ["C", "2i", 0.1495, 0.7385, 0.8576], ["C", "2i", 0.161, 0.6971, 0.5042], ["C", "2i", 0.1856, 0.3429, 0.3431], ["C", "2i", 0.2182, 0.0918, 0.0976], ["C", "2i", 0.215, 0.8665, 0.7633], ["C", "2i", 0.3031, 0.5838, 0.8865], ["C", "2i", 0.4119, 0.3174, 0.2746], ["C", "2i", 0.4314, 0.8372, 0.6987], ["C", "2i", 0.4828, 0.444, 0.1789], ["H", "2i", -0.0263, 0.3975, 0.8637], ["H", "2i", 0.0719, 0.7205, 0.2448], ["H", "2i", 0.0993, 0.9872, 0.7379], ["H", "2i", 0.1673, -0.0133, 0.0676], ["H", "2i", 0.2038, 0.3014, 0.7639], ["H", "2i", 0.2407, 0.056, 0.1954], ["H", "2i", 0.2501, 0.4843, 0.9591], ["H", "2i", 0.3366, 0.4655, 0.5912], ["H", "2i", 0.3757, 0.1153, 0.0426], ["H", "2i", 0.3716, 0.5671, 0.1556], ["H", "2i", 0.4785, 0.9392, 0.6262], ["O", "2i", 0.0586, 0.2499, 0.0753], ["N", "2i", 0.1847, 0.5534, 0.5901], ["S", "2i", 0.1132, 0.1893, 0.4704], ["S", "2i", 0.361, 0.7585, 0.3923]], "relaxed_in": "r²SCAN+rVV10", "starting_structure": "a measured one from the Crystallography Open Database"}, "values": {"r²SCAN_gap_without_the_coupling_eV": 2.39, "r²SCAN_gap_with_the_coupling_eV": 2.39, "valence_top_at": "zone-boundary point k = (0.5, 0, 0)", "conduction_bottom_at": "zone-boundary point k = (0.5, 0, 0)", "valence_spin_splitting_meV": 0, "valence_spin_splitting_coefficient_α_eV_Å": 0, "conduction_spin_splitting_meV": 0, "conduction_spin_splitting_coefficient_α_eV_Å": 0}, "ground_state": {"method": "r²SCAN+rVV10", "program": "dft", "energy_above_hull_meV_per_atom": 180, "magnetic_order": "none"}, "notes_on_the_results": {"notes": ["Without the coupling, neither edge is a threefold level that lies clear of the other bands, so no split-off energy is given.", "The remaining notes are on the crystal's structure and ground state.", "Its volume ends 7% smaller than in the measured structure from which it began. The calculation leaves out thermal and zero-point expansion."]}, "run_times": {"this_property": ["r²SCAN single point, 2 runs (52 atoms): 5 s (18 k-points) and 11 s (90 k-points) on 16 vCPUs (AMD EPYC).", "r²SCAN single point with band energies, 3 runs (52 atoms, 18 k-points): from 10 s (bands at 45 k-points) to 15 s (bands at 80 k-points) on 16 vCPUs (AMD EPYC), summing to 39 s.", "r²SCAN+SOC single point with band energies (52 atoms, 18 k-points, with a search for the band edges over many further k-points): 19 s on 16 vCPUs (AMD EPYC).", "Together these used 20 vCPU-minutes."]}}